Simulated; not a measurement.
{"formula": "Ca2InAl", "space_group": "P4/mmm", "property": "optical response and colour of a metal", "method": {"name": "r²SCAN", "program": "dft", "known_error": "In our tests on 21 metals, its reflectance near 633 nm missed the measured one by 4 percentage points in the median, but by 19 to 28 in copper, TiN and AuAl₂, and in an earlier test by 38 in VN."}, "notes": ["The spectrum is that of independent particles, without local fields or spin–orbit coupling. The free electrons' damping isn't calculated, but taken as 0.1 eV. The transitions between bands are smeared by 0.1 eV, and their lifetimes, which would smooth peaks and dips, are left out.", "A reflectance is a flat surface's at normal incidence, and the colour is that of its mirror reflection in daylight. They and ε are means over polarisations. The film is free-standing and has that mean ε, and the sunlight is AM1.5G. The sphere is far smaller than the wavelength, and a value for a range is a mean over photon energy. The dip is the lowest clear local minimum from 390 to 750 nm, and its place is only rough.", "The lowest plasmon is taken as the first energy at which ε₁ rises through zero with an ε₂ under 2, or under 5 if that zero is sharp. The strongest peak of energy loss can lie far higher. Over 8 eV ε₁ often grazes zero, so the plasmon can be many eV wide, and another zero could have counted. Its energy hasn't been tested against measurement."], "structure": {"cell": {"a": 5.342, "c": 3.782}, "sites": [["Ca", "2e", 0, 0.5, 0.5], ["In", "1a", 0, 0, 0], ["Al", "1c", 0.5, 0.5, 0]], "relaxed_in": "r²SCAN", "starting_structure": "a calculated one from the Alexandria database"}, "values": {"unscreened_plasma_energy_of_free_electrons_eV": 6.14, "polarisation_of_plasmon_and_onset": "none, as they are those of the mean ε", "lowest_plasmon_eV": 11.61, "interband_onset_eV": null, "reflectance_percent": {"450 nm": 62, "550 nm": 52, "633 nm": 62, "650 nm": 62}, "permittivity_at_633_nm": {"ε1": -8.3, "ε2": 15}, "dip_in_reflectance": {"wavelength_nm": 540, "reflectance_percent": 51}, "interband_ε2": {"0.5 eV": 3.5, "0.75 eV": 4.6, "1 eV": 11, "1.25 eV": 13, "1.5 eV": 19, "2 eV": 14, "3 eV": 8.2, "5 eV": 5.0}, "plasmonic_quality_−ε1/ε2_at_633_nm": 0.54, "colour_CIELAB": {"L*": 80, "a*": 8, "b*": -5, "C*": 9}, "sunlight_absorbed_by_an_opaque_piece_percent": 35, "daylight_through_a_10_nm_film_percent": 31, "width_of_hyperbolic_range_eV": 0.0, "absorption_of_a_small_sphere_in_water_um2_per_um3": {"400 to 700 nm": 20, "700 to 1350 nm": 7.1}, "mean_interband_ε2_from_800_to_2500_nm": 10}, "ground_state": {"method": "r²SCAN", "program": "dft", "energy_above_hull_meV_per_atom": 72, "magnetic_order": "none"}, "notes_on_the_results": {"notes": ["With the transitions between bands, the lowest plasmon lies at 11.61 eV, where the mean ε₁ rises through zero and ε₂, with the free electrons' part, is 0.17.", "Up to 8 eV, the mean ε₂ of the transitions between bands has local peaks of 20 at 1.6 eV, 5.4 at 4.9 eV and 2.4 at 7.5 eV. It is already over 1 at 0.3 eV, the lowest energy that is looked at, so no onset is given. A clear window, in which it stays under 1 just above the plasmon, is looked for only where the plasmon lies under 5 eV.", "Between 0.5 and 5 eV, a small sphere of it in water absorbs with its most prominent peak at 4.42 eV, where its cross-section for each volume is 115 μm² per μm³ and ε is −2.5 + 3.8i. The sphere's plasmon needs ε₁ near −3.5 and a small ε₂."]}, "run_times": {"this_property": ["r²SCAN single point with independent-particle optics (4 atoms, 512 k-points, 60 bands, k·p interpolation between the k-points): 35 s on 4 vCPUs (Intel Xeon)."]}}